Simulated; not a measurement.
{"formula": "W3Te2Se4", "space_group": "P-6m2", "property": "point defect", "of": {"defect": "N on Se's site", "site": ["Se", "2g", 0, 0, 0.4079]}, "method": {"name": "HSE06 supercell at one k-point, with the atoms held where r²SCAN+rVV10 left them after a search in PBEsol, and corrected for its size", "program": "VASP 6.6.1, with our DFT code for the band gap and the permittivities, and pydefect 0.10.1 for the correction"}, "notes": ["The remaining notes are on the crystal's structure and ground state.", "Without spin–orbit coupling, a narrow gap in r²SCAN+rVV10 of a compound of Sb, Te, Hg or Tl can be too wide as well as too narrow.", "With spin–orbit coupling a gap in r²SCAN+rVV10 is usually too narrow, so it needn't be nearer the real one than the gap without."], "caution": "Some of these results are doubtful; see the notes after them.", "values": {}, "structure": {"cell": {"a": 3.373, "c": 20.91}, "sites": [["W", "1a", 0, 0, 0], ["W", "2h", "1/3", "2/3", 0.3295], ["Te", "2h", "1/3", "2/3", 0.0893], ["Se", "2g", 0, 0, 0.251], ["Se", "2g", 0, 0, 0.4079]], "relaxed_in": "r²SCAN+rVV10", "starting_structure": "a calculated one from the Alexandria database"}, "ground_state": {"method": "r²SCAN+rVV10", "program": "our DFT code", "energy_above_hull_meV_per_atom": 50, "magnetic_order": "none"}, "notes_on_the_results": {"notes": ["Charges from +1 to −1 were calculated, in a supercell of 81 atoms whose images lie 10.1 Å apart. There, at one mean-value k-point, away from Γ, VASP relaxed nine defect structures with PBEsol, and then, with r²SCAN+rVV10, the best at each charge that the defect held. A relaxation stops, often at its first step in the second functional, once it is predicted to gain under 4 meV more in the first or 8 meV in the second, and that gain is counted. One that runs out of steps may have up to 50 meV left. The size correction (after Kumagai and Oba) uses a static permittivity of 6.0 to 16.1 by axis. Of two sites it is on the one that is lowest at a charge of −1, by 0.04 eV in PBEsol. Its other charges were started only there, and on another site its levels may differ.", "VASP then ran HSE06 on three of the defect's structures and on the perfect cell, with the atoms held. Those are the states that were stable in r²SCAN or might become so, and the hybrid hasn't tested any other charge. The valence-band top is the perfect cell's highest level, moved by r²SCAN's step from its k-point to the true top, and the gap of 1.1 eV is HSE06's by our DFT code. These values leave out spin–orbit coupling, which narrows the ground state's gap by 0.24 eV.", "Its levels in HSE06 aren't settled, since not every run finished soundly.", "Counting from the valence-band top, the study from r²SCAN+rVV10's energies, in the same gap, has (0/−1) at 0.20 eV.", "These further numbers aren't settled. By HSE06's own states, at 0 and −1, (0/−1) lies 0.37 eV above the valence-band top. The energy of a hole in a wide orbital depends on the cell. At its one k-point, the perfect crystal's highest filled level lies 0.17 eV below the valence-band top, and the hole gains up to 0.07 eV by exchange with itself."], "on_the_method": {"known_error": "Only two deep acceptors' levels were checked, which were 0.06 and 0.13 eV deeper than measured."}}, "run_times": {"this_property": ["Our DFT code, r²SCAN single point, 2 runs (9 atoms): 12 s (98 k-points) and 16 s (242 k-points) on 4 vCPUs (AMD EPYC).", "Our DFT code, r²SCAN single point with band energies, 2 runs (9 atoms, 98 k-points): 12 s (bands at 6 k-points) and 16 s (bands at 39 k-points) on 4 vCPUs (AMD EPYC).", "Our DFT code, HSE06 single point with band energies (9 atoms, 128 k-points, bands at 3 k-points): 1.8 min on 16 vCPUs (AMD EPYC).", "Our DFT code, r²SCAN single point with band energies (9 atoms, 162 k-points, bands at 4 k-points): 12 s on 4 vCPUs (AMD EPYC).", "Our DFT code, r²SCAN DFPT Γ-point phonons, permittivity and Born charges with their ground state (9 atoms, 242 k-points, further k-points of its own for the field's response): 75 s on 16 vCPUs (AMD EPYC).", "pydefect, finite-size charge corrections, 15 runs: 2 to 4 s each on 4 vCPUs (AMD EPYC), summing to 45 s.", "Its runs, timed or not, include those on the perfect crystal, and the semilocal search for the defect's structures."]}}